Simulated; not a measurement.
{"formula": "Bi2S3", "space_group": "Pnma", "property": "relaxed structure and ground state", "method": {"name": "r²SCAN0", "program": "dft", "in_general": "The crystal is relaxed with density functional theory in a plane-wave PAW code, using r²SCAN0, a hybrid of r²SCAN with a quarter of exact exchange, with spin. DFT starts from a learned potential's guess (PET-MAD or PET-OMat) where that lies near the starting structure, and from the starting structure too where the guess goes far. A few collinear magnetic orders are tried wherever a moment survives, and the relaxation keeps the starting symmetry unless such an order lowers it. All this is at 0 K, for perfectly ordered crystals, without zero-point energy, spin–orbit coupling, a Hubbard U or long-range dispersion forces. Here r²SCAN relaxes each crystal first and searches its magnetic orders. r²SCAN0 then relaxes it again on a coarser k-mesh, and its energy is corrected to the usual mesh by the change that r²SCAN shows between the two. In HSE06, where we tested it, that leaves an error of about 2 meV per atom in an insulator, and up to 20 in a metal. Where both functionals give a crystal no moments and a gap of over 0.15 eV, and r²SCAN shows that the coarser mesh displaces its structure, that is corrected in the same way.", "caveats": ["Spin–orbit coupling, which is left out, may narrow this gap. In our tests on 266 insulators with bismuth, pooled over methods from PBE and r²SCAN to hybrids and G₀W₀, it took 0.45 eV off the gap in the median, and up to 1.7."]}, "values": {"volume_Å3_per_atom": 25.98, "density_g_per_cm3": 6.57, "formation_energy_eV_per_atom": -0.391, "band_gap_eV": 2.97, "least_direct_gap_eV": 2.98, "magnetic_order": "none"}, "structure": {"cell": {"a": 11.649, "b": 3.973, "c": 11.228}, "sites": [["Bi", "4c", 0.0239, 0.25, 0.1741], ["Bi", "4c", 0.3469, 0.25, 0.9666], ["S", "4c", 0.0473, 0.25, 0.6267], ["S", "4c", 0.2085, 0.25, 0.3104], ["S", "4c", 0.3783, 0.25, 0.5581]], "relaxed_in": "r²SCAN0", "starting_structure": "a measured one from the Crystallography Open Database", "before_relaxation": {"space_group": "Pnma", "cell": {"a": 11.354, "b": 3.991, "c": 11.188}, "sites": [["Bi", "4c", 0.0167, 0.25, 0.1744], ["Bi", "4c", 0.3408, 0.25, 0.9659], ["S", "4c", 0.0492, 0.25, 0.6287], ["S", "4c", 0.2171, 0.25, 0.308], ["S", "4c", 0.3752, 0.25, 0.5575]]}}, "measured": ["Measured at an unlisted temperature: a = 11.354 Å, b = 3.991 Å and c = 11.188 Å (Kyono and Kimata, American Mineralogist 89, 932, 2004; COD 9003474). The relaxed volume is 2.5% larger. In the measured cell, the relaxed fractional coordinates put every atom within 0.11 Å of its measured place."], "notes_on_the_results": {"notes": ["Relaxed Bi₂S₃: space group Pnma, 20 atoms in the primitive cell, 25.98 Å³ per atom, 6.57 g/cm³", "Neighbours: Bi1 has 6 S (3 at 2.63 to 2.64 and 3 at 3.10 to 3.11 Å) [1 more S at 3.68 Å]. Bi2 has 5 S (1 at 2.56, 2 at 2.73 and 2 at 2.95 Å) [2 more S at 3.45 Å]. S1 has 5 Bi (1 at 2.56, 2 at 2.95 and 2 at 3.10 Å). S2 has 3 Bi (1 at 2.64 and 2 at 2.73 Å). S3 has 3 Bi (2 at 2.63 and 1 at 3.11 Å, the nearest two 98° apart). The shortest Bi–Bi distance is 3.97 Å.", "The strongest bonds, judged by their lengths, form chains, and the shortest contact between those is Bi–S at 3.11 Å.", "Formation energy: −0.391 eV per atom, from rhombohedral Bi (space group R-3m) and orthorhombic S₈ (space group Fddd).", "Magnetism: no moments.", "r²SCAN had relaxed the crystal to 26.06 Å³ per atom.", "Band gap (r²SCAN0): 2.97 eV, indirect, from a point near k = (0.34, 0, 0.11) to a point near k = (0, 0, 0.26). At their nearest, the two edges' k-points lie 0.20 Å⁻¹ apart. The least direct gap is 2.98 eV, at a point near k = (0, 0, 0.26). Spin–orbit coupling, which is left out, may narrow this gap. In our tests on 266 insulators with bismuth, pooled over methods from PBE and r²SCAN to hybrids and G₀W₀, it took 0.45 eV off the gap in the median, and up to 1.7. On this structure r²SCAN's gap is 1.79 eV, and its least direct gap is 1.80 eV. Here k is in the reciprocal axes of the conventional cell."]}, "run_times": {"this_calculation": ["r²SCAN single point, 3 runs (20 atoms): from 11 s (12 k-points) to 74 s (84 k-points) on 4 vCPUs (Intel Xeon), summing to 2.5 min.", "r²SCAN relaxation, 2 runs (20 atoms): 22 s (84 k-points, 2 steps) and 40 s (20 k-points, 8 steps) on 16 vCPUs (Intel Xeon).", "r²SCAN0 relaxation (20 atoms, 12 k-points, 9 steps): 16 min on 16 vCPUs (Intel Xeon).", "r²SCAN single point with band energies, 3 runs (20 atoms, 20 k-points): from 13 s (bands at 27 k-points) to 44 s (bands at 59 k-points) on 16 vCPUs (Intel Xeon), summing to 90 s.", "r²SCAN single point with band energies (20 atoms, 20 k-points, bands at 13 k-points): 27 s on 4 vCPUs (Intel Xeon).", "r²SCAN0 single point with band energies (20 atoms, 24 k-points, bands at 5 k-points): 4.9 min on 32 vCPUs (AMD EPYC).", "Together these used 7.9 vCPU-hours."]}}